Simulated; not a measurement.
{"title": "F• breaking the Ge–Ge dimer bond of (*Ge)₂(*GeCl)GeCl, on Ge(100)-(2×1), with one Cl on each dimer atom", "sort": "a radical's attack on a dimer bond", "process": "chemical etching, by neutral molecules or atoms in a vacuum, with no ions, light or solvent", "equation": "(*Ge)₂(*GeCl)GeCl + F(g) → (*Ge)₂GeClF + *GeCl•", "notation": "A star marks an atom that is bound to the rest of the solid, a dot a dangling bond, and (g) one molecule or atom in the gas.", "surface": "Ge(100)-(2×1), with one Cl on each dimer atom.", "molecules": ["F, fluorine atom"], "series": [{"series": "A radical breaks one of a surface atom's bonds (the surface: Ge(100)-(2×1), with one Cl on each dimer atom; the site: 1; the bond: to *GeCl (a dimer bond); the atom's end groups: Cl; the atom's bonds to the solid: 3; the atom that the radical attacks: the reacting one)", "what_changes": "the etchant", "here": "F"}, {"series": "A radical breaks one of a surface atom's bonds (the etchant: F; the atom's end groups: Cl; the atom's bonds to the solid: 3; the atom that the radical attacks: the reacting one; the kind of bond: one to the solid)", "what_changes": "the surface and its site", "here": "Ge(100)-(2×1), with one Cl on each dimer atom; site 1; (*Ge)₂(*GeCl)GeCl; bond to *GeCl (a dimer bond)"}, {"series": "A radical breaks one of a surface atom's bonds (the etchant: F; the surface: Ge(100)-(2×1), with one Cl on each dimer atom; the site: 1; the atom's end groups at first: Cl; the atom that the radical attacks: the reacting one; the kind of bond: one to the solid; the earlier steps' gas: Cl₂)", "what_changes": "the number of earlier steps on that atom", "here": "0, (*Ge)₂(*GeCl)GeCl, bond to *GeCl (a dimer bond)"}], "method": {"slab": "The slab was cut from the bulk crystal, with 7 atomic layers and an H-capped back. The lowest 2 layers and their H are held. For this record DFT relaxed all but the 32 held atoms of the slab's 80 (Ge₅₆H₁₆Cl₈), in a periodic cell of 11.31 by 11.31 Å at 90° (1.28 nm²) that is 25 Å high.", "dft": "Plane-wave PAW DFT, with a cutoff of 570 eV (around which the plane waves fade out), a 2×2 mesh of k-points shifted from Γ by 0.5 and 0.5 of a step, Gaussian smearing of 0.01 eV and a dipole correction. Each gas is one molecule in a box, at the same cutoff. Structures were converged on r²SCAN+rVV10's own forces, to 0.03 eV/Å unless a doubt says otherwise, by our optimiser, in which a learned potential only chooses the next point. Each energy is then a single point with a search for lower electronic states, magnetic ones included. The values in HSE06-D3(BJ), rev-vdW-DF2 and RPBE are such single points on r²SCAN+rVV10's structures, and not those methods' own minima or saddles. RPBE has no dispersion term, so can put a state that dispersion binds, as it does a large adsorbed molecule, far too high.", "search": "Paths were searched with the potential PET-MAD (PET-MAD-S 1.6, learned from r²SCAN without spin), with D3(BJ) added. From 1 choice of reacting atoms it relaxed 95 poses with the bonds half made, tried to climb from 2 of them to saddles, and drove the bonds from 10 other starts, and found 10 paths, repeats included. 3 of the lowest paths were then tried in DFT. The record gives one that runs downhill from the gas if there is one, and otherwise the lowest, preferring those without side reactions. Each saddle has a negative curvature in DFT, and was followed down on both sides. A lower path, or another reaction altogether, may exist. Any barrier between the gas and the path's start wasn't searched for in DFT. Beside those counts, a second search from 22 new starts, with another learned potential, offered DFT two further paths. The path that is given came from it. Paths that begin after some other reaction were refused. The lowest product was also sought by a second search, from new starts. Products with no other broken bond were also sought from every side of the bond. In a further try DFT led the etchant to the bond along 5 open lines, which PET-MAD had helped to choose. On a line, one of the etchant's atoms was held near points 0.2 Å apart while the rest relaxed roughly, and was then let go. Saddles were sought freely from the humps of any line that ended as asked. Of 5 starts, none gave the step's new bonds with no other change, and 5 took the etchant to another atom or bond. DFT then repeated 3 refused starts, from this try or the earlier searches, with the same step at any atom that is equivalent by symmetry now counting. That gave no whole path that could be used.", "clusters": "A value “on a cluster” is the slab's in HSE06-D3(BJ), plus the named method's less HSE06-D3(BJ)'s on H12Cl2FGe9, which is cut from each structure around the reacting atoms, with H on its 12 cut bonds. A gas is its own cluster. Those runs are the DFT code's, all-electron and scalar-relativistic, with the functionals in x2c-TZVPPall with added diffuse functions, and with no counterpoise correction. Whatever the cluster leaves out, such as most of a molecule's binding by dispersion, stays the hybrid's. As a test of the cut, the change from r²SCAN+rVV10 to HSE06-D3(BJ) in the reaction energy differs by 0.03 eV between cluster and slab, or 1% of that value. The lowest product has a cluster of its own, around its reacting atoms and any other changed bonds, which is cut from the surface before the step too. No test of that cut is given.", "zero_point_terms": "They are harmonic, from the vibrations of 9 atoms at and around the reacting bonds, with all the others held.", "warnings": "The optimiser's points go through the program's interface for dynamics, which can warn of a trajectory's energy whenever the search jumps to an unrelated structure. A real change of electronic state at a given structure shows against its single point, and is then listed as a doubt."}, "known_errors": ["For five abstractions of H from silanes and germane by H or Br atoms in the gas, whose measured activation energies are 0.03 to 0.22 eV, r²SCAN+rVV10 and HSE06-D3(BJ) gave no barrier, and CCSD(T) on r²SCAN+rVV10's paths was 67% too low, so all missed our mark. The highest step of one atom's removal didn't predict the measured activation energies of eight whole etches of Si and SiO₂, and missed our mark. Three of those, all by halogens or their atoms, had a stage for which no path to a stable product was found, and the other five were off by 0.8 eV on average (about 80%).", "In a random 44 steps with a whole barrier, a harder search from another seed moved that by a mean 0.04 eV (3%), and lowered no highest saddle by over 0.05 eV, but in two it found only a barrier 0.3 or 0.5 eV (5 or 48%) higher. Of eight with a partial or stray path, it lowered one by 1.05 eV (75% of those barriers' mean). Of 11 with no barrier, it gave a saddle in one. ", "Energies are electronic ones, extrapolated to no smearing, with no zero-point, thermal or entropy terms and no spin–orbit coupling. They hold for this slab and coverage, and the slab's size wasn't varied for this case.", "A radical's barrier depends on the side from which it comes, and even a harder search can miss the best side. "], "doubts": ["Semilocal DFT spreads an unpaired electron too widely, which usually lowers a radical's barriers, and can remove them.", "Some of these results are doubtful; see the notes after them."], "reacting_bonds": {"mechanism_searched": "The radical binds to the reacting Ge atom, and the bond parts. An attack on the bond's other atom is another step.", "site_and_mechanism": "directly", "bonds_to_form": ["Ge49–F81"], "bonds_to_break": ["Ge49–Ge52"]}, "outcome": "One saddle was found on the path. ", "values": [{"quantity": "barrier, for a later part of the step"}, {"quantity": "saddle's energy from the gas, for a later part of the step"}, {"quantity": "reverse barrier, for a part of the step"}, {"quantity": "reaction energy", "definition": "The energy of the path's end less that of the reactants apart. It's negative where the step releases energy. The product is the minimum in which this path ends, and may not be the lowest.", "eV": {"r²SCAN+rVV10": -3.04, "HSE06-D3(BJ)": -2.79, "rev-vdW-DF2": -3.21, "RPBE": -2.53, "ωB97M-V on a cluster": -2.97}, "agreement": "The slab's 3 methods with dispersion agree on the sign, and span 0.42 eV, or 14% of r²SCAN+rVV10's value. RPBE, without dispersion, has the same sign as r²SCAN+rVV10.", "zero_point_term_to_add_eV": {"r²SCAN+rVV10": 0.05}}, {"quantity": "reaction energy to the lowest product found", "definition": "The same equation's energy, to the lowest product of a separate search over sites and conformers, which a learned potential proposed and DFT relaxed. No path to that product was calculated. This case's series take this value. Its route or site: directly. In it Ge49 is bonded to F81, Cl73, Ge41 and Ge42; Ge52 is bonded to Cl76, Ge45 and Ge44; F81 is bonded to Ge49.", "eV": {"r²SCAN+rVV10": -3.31, "HSE06-D3(BJ)": -3.05, "rev-vdW-DF2": -3.47, "RPBE": -2.85, "ωB97M-V on a cluster": -3.21}, "agreement": "The slab's 3 methods with dispersion agree on the sign, and span 0.42 eV, or 13% of r²SCAN+rVV10's value. RPBE, without dispersion, has the same sign as r²SCAN+rVV10."}], "notes": ["ωB97M-V on a cluster gave no energy for the path's start and the saddle. A closed shell or a doublet on the cluster can't stand for the slab's spin."], "states": {"about": "All of these are r²SCAN+rVV10's, unless a key names another method. An atom's number is its place in the cell, and a bonded neighbour is any atom within about 1.3 times the sum of the covalent radii, which at a saddle can be a mere contact. Energies count from the surface before the step, with any arriving gas far away. An imaginary wavenumber is from DFT's curvature along a direction that the optimiser's model gave, so its size is a lower limit. Bader's charges are left out where their basins were doubtful, and on a slab with covalent bonds between like atoms, where their signs can mislead. Löwdin's are on another scale, and are too positive by the electrons that their orbitals miss, as their mean shows. Atoms' moments are Hirshfeld's. A slab's gap and edges are those of the whole thin slab at its k-points, surface states and underside included, so they aren't the material's own. Those points omit Γ, so they can overstate even the slab's gap, and serve only to compare states. The dipole is the whole cell's, and is positive where its positive end is on top.", "in_order": [{"state": "the surface before the step", "is": "a minimum", "lengths_Å": {"Ge49–Ge52": 2.52}, "bonded_neighbours_Å": {"Ge49": "Cl73 2.15, Ge41 2.45, Ge42 2.45, Ge52 2.52", "Ge52": "Cl76 2.15, Ge45 2.45, Ge44 2.45, Ge49 2.52"}, "loewdin_charges_e": {"Ge49": 0.32, "Ge52": 0.32, "mean of all atoms": 0.03}, "gap_eV": {"r²SCAN+rVV10": 1.32, "HSE06-D3(BJ)": 1.74}, "band_edges_from_the_vacuum_eV": {"r²SCAN+rVV10": {"highest_filled": -6.42, "lowest_empty": -5.09}, "HSE06-D3(BJ)": {"highest_filled": -6.68, "lowest_empty": -4.93}}, "dipole_e_Å": -1.13}, {"state": "the arriving gas", "is": "an atom of F", "bonded_neighbours_Å": {"F81": "none"}, "loewdin_charges_e": {"F81": 0.0, "mean of all atoms": 0.0}, "moments_muB": {"molecule": 1.0, "F81": 1.0}}, {"state": "the path's start", "is": "a minimum", "energy_eV": -2.97, "lengths_Å": {"Ge49–F81": 1.82, "Ge49–Ge52": 2.51}, "bonded_neighbours_Å": {"Ge49": "F81 1.82, Cl73 2.15, Ge42 2.51, Ge52 2.51, Ge41 2.87", "Ge52": "Cl76 2.15, Ge44 2.43, Ge45 2.46, Ge49 2.51", "F81": "Ge49 1.82"}, "loewdin_charges_e": {"Ge49": 0.68, "Ge52": 0.33, "F81": -0.5, "mean of all atoms": 0.03}, "gap_eV": {"r²SCAN+rVV10": 0.0, "HSE06-D3(BJ)": 0.0}, "dipole_e_Å": -1.22}, {"state": "the saddle", "is": "a saddle", "energy_eV": -2.76, "lengths_Å": {"Ge49–F81": 1.78, "Ge49–Ge52": 2.76}, "angles_deg": {"Ge52–Ge49–F81": 74}, "imaginary_wavenumber_per_cm": 69, "bonded_neighbours_Å": {"Ge49": "F81 1.78, Cl73 2.20, Ge42 2.44, Ge41 2.63, Ge52 2.76", "Ge52": "Cl76 2.14, Ge44 2.43, Ge45 2.47, Ge49 2.76", "F81": "Ge49 1.78"}, "loewdin_charges_e": {"Ge49": 0.69, "Ge52": 0.34, "F81": -0.47, "mean of all atoms": 0.03}, "moments_muB": {"cell": 1.0, "Ge52": 0.17, "Ge41": 0.17}, "gap_eV": {"r²SCAN+rVV10": 0.17, "HSE06-D3(BJ)": 0.43}, "dipole_e_Å": -1.24}, {"state": "the path's end", "is": "a minimum", "energy_eV": -3.04, "lengths_Å": {"Ge49–F81": 1.76, "Ge49–Ge52": 3.41}, "bonded_neighbours_Å": {"Ge49": "F81 1.76, Cl73 2.15, Ge42 2.44, Ge41 2.44", "Ge52": "Cl76 2.14, Ge44 2.44, Ge45 2.44", "F81": "Ge49 1.76"}, "loewdin_charges_e": {"Ge49": 0.78, "Ge52": 0.36, "F81": -0.45, "mean of all atoms": 0.03}, "moments_muB": {"cell": 1.0, "Ge52": 0.4}, "gap_eV": {"r²SCAN+rVV10": 0.75, "HSE06-D3(BJ)": 1.12}, "dipole_e_Å": -1.16}]}, "structures": {"about": "Positions in Å of the reacting groups and the atoms that hold them, with the vacuum along +z. The minima and saddles are r²SCAN+rVV10's. The slab is periodic in its plane, so two bonded atoms may be printed a cell apart.", "the path's start": "Ge41 4.41 4.26 14.08; Ge42 7.10 7.02 14.03; Ge44 6.98 1.43 13.97; Ge45 9.83 4.30 14.05; Ge49 6.58 5.21 15.68; Ge52 8.02 3.18 15.29; Cl73 5.14 5.48 17.26; Cl76 8.73 2.44 17.17; F81 8.02 5.77 16.64", "the saddle": "Ge41 4.37 4.13 14.01; Ge42 7.14 7.06 13.97; Ge44 6.98 1.42 13.97; Ge45 9.79 4.32 14.04; Ge49 6.18 5.38 15.45; Ge52 7.93 3.25 15.26; Cl73 4.46 6.27 16.50; Cl76 8.58 2.55 17.18; F81 7.30 5.54 16.82", "the path's end": "Ge41 4.28 4.15 13.98; Ge42 7.17 7.04 13.98; Ge44 7.02 1.43 14.00; Ge45 9.87 4.30 14.01; Ge49 5.72 5.60 15.31; Ge52 8.12 3.18 15.29; Cl73 4.42 6.89 16.44; Cl76 8.82 2.48 17.19; F81 6.52 4.81 16.66"}, "notes_on_the_results": {"doubts": ["Another proposed path, which might be lower, came to nothing in DFT. The path has a hump, at which no saddle was found.", "One of the potential's lowest adsorbed complexes reacted as DFT relaxed it, by this step or another, so there may be a way with no barrier.", "In the path's start the total moment doesn't fit the number of electrons, since levels are partly filled over the k-points. That is no true spin state of one reacting site.", "The program warned of the electronic state or energy of the saddle (changed spin)."]}, "run_times": ["search for the step's paths with the learned potential PET-MAD and D3(BJ) (81 atoms): 1,066 s on 16 vCPUs (Intel Xeon).", "starts for a second search with the learned potential PET-MAD and D3(BJ) (81 atoms): 74 s on 8 vCPUs (AMD EPYC).", "searches for saddles and their ends with a learned potential, and not DFT (81 atoms): 34 s on one shared H100.", "single points on a second search's paths with the learned potential PET-MAD and D3(BJ) (81 atoms): 44 s on 4 vCPUs (Intel Xeon).", "r²SCAN+rVV10 relaxation, with the learned potential PET-MAD choosing the steps, 9 runs (80 to 81 atoms): 68 to 2,173 s each on 16 vCPUs (AMD EPYC, AMD EPYC 9755, Intel Xeon).", "r²SCAN+rVV10 single point, with a search for lower electronic states, 12 runs (80 to 81 atoms): 124 to 1,252 s each on 16 vCPUs (AMD EPYC, AMD EPYC 9755, Intel Xeon).", "r²SCAN+rVV10 relaxation of a molecule in the DFT code, with the learned potential PET-MAD choosing the steps (1 atoms): 19 s on 8 vCPUs (AMD EPYC).", "r²SCAN+rVV10 single point of a molecule in the DFT code, with a search for lower electronic states (1 atoms): 22 s on 8 vCPUs (AMD EPYC).", "r²SCAN+rVV10 search for saddles and their ends in the DFT code, with the learned potential PET-MAD choosing the steps (81 atoms): 23,438 s on 16 vCPUs (AMD EPYC).", "search for the lowest product with the learned potential PET-MAD and D3(BJ) (81 atoms): 181 s on 16 vCPUs (AMD EPYC).", "first guesses at the step's saddles with the learned potential PET-MAD and D3(BJ) (81 atoms): 77 s on 16 vCPUs (Intel Xeon).", "relaxations with a learned potential, and not DFT (81 atoms): 16 s on one shared H100.", "checks of the proposed structures with the learned potential PET-MAD and D3(BJ) (81 atoms): 31 s on 8 vCPUs (AMD EPYC).", "rev-vdW-DF2 single point, with a search for lower electronic states, 2 runs (80 to 81 atoms): 163 to 238 s each on 16 vCPUs (Intel Xeon).", "RPBE single point, with a search for lower electronic states, 2 runs (80 to 81 atoms): 60 to 105 s each on 16 vCPUs (AMD EPYC).", "HSE06-D3(BJ) single point, with a search for lower electronic states, 2 runs (80 to 81 atoms): 24 to 26 s each on one H100.", "rev-vdW-DF2 single point of a molecule in the DFT code, with a search for lower electronic states (1 atoms): 17 s on 8 vCPUs (AMD EPYC).", "RPBE single point of a molecule in the DFT code, with a search for lower electronic states (1 atoms): 8 s on 8 vCPUs (AMD EPYC).", "HSE06-D3(BJ) single point of a molecule in the DFT code, with a search for lower electronic states (1 atoms): 10 s on 8 vCPUs (AMD EPYC).", "rev-vdW-DF2 single points on 3 structures in the DFT code, with a search for lower electronic states (81 atoms): 975 s on 16 vCPUs (Intel Xeon).", "RPBE single points on 3 structures in the DFT code, with a search for lower electronic states (81 atoms): 1,226 s on 16 vCPUs (Intel Xeon).", "HSE06-D3(BJ) single points on 3 structures in the DFT code, with a search for lower electronic states (81 atoms): 92 s on one H100.", "r²SCAN+rVV10 force constants by finite differences in the DFT code, 4 runs (80 to 81 atoms): 1,111 to 4,033 s each on 16 vCPUs (AMD EPYC, Intel Xeon).", "r²SCAN+rVV10 force constants by finite differences in the DFT code (1 atoms): 24 s on 8 vCPUs (AMD EPYC).", "search for open lines to the bond with the learned potential PET-MAD and D3(BJ) (81 atoms): 718 s on 16 vCPUs (AMD EPYC).", "r²SCAN+rVV10 search for a direct attack in the DFT code, with the learned potential PET-MAD choosing the steps, 8 runs (81 atoms): 3,555 to 9,425 s each on 16 vCPUs (AMD EPYC, Intel Xeon).", "search for an intact product with the learned potential PET-MAD and D3(BJ) (81 atoms): 193 s on 16 vCPUs (AMD EPYC).", "single points of a molecule or a capped cluster in HSE06-D3(BJ), ωB97M-V, r²SCAN+rVV10, in a triple-zeta basis, in the DFT code, 3 runs (23 to 24 atoms): 31 to 57 s each on 16 vCPUs (AMD EPYC 9755).", "single points of a molecule or a capped cluster in HSE06-D3(BJ), ωB97M-V, r²SCAN+rVV10, in a triple-zeta basis, in the DFT code (1 atoms): 3 s on 8 vCPUs (AMD EPYC)."]}